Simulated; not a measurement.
{"formula": "Gd2Mg3Ni2", "space_group": "Cmmm", "property": "magnetic moments under pressure", "method": {"name": "r²SCAN, from cells of slightly less and more volume with the shape and atoms relaxed, at 0 K", "program": "dft", "known_error": "In our tests of r²SCAN on three strongly magnetic metals, the net moment's fall with pressure was within 12% of the measured one in two of them, but three times too small in YFe₂, and in 29 crystals whose d ln m/d ln V was 1 or more, another meta-GGA found no magnetic order in half, and typically differed by a factor of two in the rest."}, "notes": ["The remaining notes are on the crystal's structure and ground state.", "r²SCAN can choose the wrong magnetic order in a metal."], "values": {"log_moment_slope_with_log_volume": 0.02, "hydrostatic_bulk_modulus_GPa": 53.0}, "structure": {"cell": {"a": 3.888, "b": 21.239, "c": 3.689}, "sites": [["Gd", "4i", 0, 0.1768, 0], ["Mg", "2a", 0, 0, 0], ["Mg", "4j", 0, 0.4202, 0.5], ["Ni", "4j", 0, 0.2867, 0.5]], "relaxed_in": "r²SCAN", "starting_structure": "a calculated one from the Open Quantum Materials Database"}, "ground_state": {"method": "r²SCAN", "program": "dft", "energy_above_hull_meV_per_atom": 5, "magnetic_order": "antiferromagnetic"}, "notes_on_the_results": {"notes": ["With 2% less and more volume (steps of 0.02 in ln V), and the shape and atoms relaxed, in the same magnetic order, the pressure changes by +1.10 and −1.02 GPa, which is a bulk modulus of 53.0 GPa. Each 1% of volume changes a by 0.19%, b by 0.40% and c by 0.41%.", "The integral of the spin density's size, which is 2.18 μB per atom, changes by −0.04% when squeezed and by +0.04% when stretched, so d ln m/d ln V is 0.02."]}, "run_times": {"this_property": ["r²SCAN relaxation in a fixed cell, 8 runs (14 atoms, 320 k-points, spin-polarised): from 44 s (1 step) to 1.9 min (4 steps) on 16 vCPUs (AMD EPYC), summing to 9.9 min."]}}